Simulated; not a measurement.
{"series": "Permittivity and gap: rutile TiO₂ with n times 1 Y for Ti and 1 F for O, in the lowest arrangement found, stress-free", "what_changes": "the share", "about": "These values are gathered from the members' own records, and the series may have further members that aren't given here. A pair of members is compared in the methods that have both. The methods disagree on it if two put it in opposite orders, each by more than any stated margin, and it's otherwise too close to tell if one is within that margin. Signs are counted likewise. A percentage is null where the mean size is within the margin. Agreement between methods doesn't show that they're right.", "quantities": [{"quantity": "1000 over the mean static permittivity", "methods_and_checks": [{"for": ["n = 0"], "about": "DFT in VASP at 0 K, in small ordered cells, from structures that the learned potential PET-MAD proposed. Each functional has its own relaxations. A ferroelectric cell's permittivity is that of one frozen domain. So a dopant or strain that makes it more polar can lower it here, and yet raise it at room temperature, by bringing the Curie point nearer. No such permittivity has a check against measurements. Of the checks against measurements that bear on such cells, r²SCAN+rVV10 passed 1 and missed 2, as the members' records say. Undoped rutile TiO₂ is much too soft here. Its permittivity in r²SCAN+rVV10 is about 270 along a and 440 along c, against a measured 90 and 167 at room temperature, and 115 and 251 at 4 K (Samara and Peercy). So it probably turns polar too readily with strain or dopants. In PBEsol even the stress-free crystal distorts, by its vibration at (½, ½, ¼), which the real one doesn't."}, {"for": ["n = 1 in 16 formula units, Ti₁₅YO₃₁F", "n = 1 in 8 formula units, Ti₇YO₁₅F", "n = 2 in 8 formula units, Ti₆Y₂O₁₄F₂"], "about": "DFT in VASP at 0 K, in small ordered cells, from structures that the learned potential PET-MAD proposed. Each functional has its own relaxations. A ferroelectric cell's permittivity is that of one frozen domain. So a dopant or strain that makes it more polar can lower it here, and yet raise it at room temperature, by bringing the Curie point nearer. No such permittivity has a check against measurements. Of the checks against measurements that bear on such cells, r²SCAN+rVV10 passed 1 and missed 3, as the members' records say. It missed the check of changes with doping and alloying. A doped cell is one arrangement in one shape of cell, either of which can decide the sign of a change. Undoped rutile TiO₂ is much too soft here. Its permittivity in r²SCAN+rVV10 is about 270 along a and 440 along c, against a measured 90 and 167 at room temperature, and 115 and 251 at 4 K (Samara and Peercy). So it probably turns polar too readily with strain or dopants. In PBEsol even the stress-free crystal distorts, by its vibration at (½, ½, ¼), which the real one doesn't."}], "members": [{"member": "n = 0", "note": "Its own record lists a doubt.", "r²SCAN+rVV10": 3.1, "LDA": 4.1}, {"member": "n = 1 in 16 formula units, Ti₁₅YO₃₁F", "note": "By formal charges, its ions' shifts give a polarisation in µC/cm² of 3 in r²SCAN+rVV10, 9.8 in PBEsol and 1.8 in the LDA. Its own record lists a doubt.", "LDA": 2.5}, {"member": "n = 1 in 8 formula units, Ti₇YO₁₅F", "note": "By formal charges, its ions' shifts give a polarisation in µC/cm² of 12.7 in r²SCAN+rVV10, 14.6 in PBEsol and 10.7 in the LDA.", "r²SCAN+rVV10": 15.4, "LDA": 15.3}, {"member": "n = 2 in 8 formula units, Ti₆Y₂O₁₄F₂", "note": "As the cell repeats, its added Y atoms form endless sheets of sites under 4.7 Å apart, with the arrangement that is lowest in r²SCAN+rVV10 and the LDA. By formal charges, its ions' shifts give a polarisation in µC/cm² of 6.1 in r²SCAN+rVV10, 6.5 in PBEsol and 6.2 in the LDA. The rutile cell ends in another form in PBEsol than in r²SCAN+rVV10 and the LDA, so their values are for different structures, in which some distances differ by about 1.8 Å or more, even at one volume. Its own record lists a doubt.", "r²SCAN+rVV10": 21.5, "LDA": 23.9}]}, {"quantity": "the permittivity between fields of ±1 MV/cm along the most polarisable axis", "methods_and_checks": [{"for": ["n = 0"], "about": "DFT in VASP at 0 K, in small ordered cells, from structures that the learned potential PET-MAD proposed. Each functional has its own relaxations. Of the checks against measurements that bear on such cells, r²SCAN+rVV10 passed none and missed 1, as the members' records say."}, {"for": ["n = 1 in 16 formula units, Ti₁₅YO₃₁F", "n = 1 in 8 formula units, Ti₇YO₁₅F", "n = 2 in 8 formula units, Ti₆Y₂O₁₄F₂"], "about": "DFT in VASP at 0 K, in small ordered cells, from structures that the learned potential PET-MAD proposed. Each functional has its own relaxations. Of the checks against measurements that bear on such cells, r²SCAN+rVV10 passed none and missed 1, as the members' records say. A doped cell is one arrangement in one shape of cell, either of which can decide the sign of a change."}], "members": [{"member": "n = 0", "note": "Its own record lists a doubt.", "r²SCAN+rVV10": 304.0, "LDA": 272.0}, {"member": "n = 1 in 16 formula units, Ti₁₅YO₃₁F", "note": "The field switches it in r²SCAN+rVV10. Its own record lists a doubt.", "r²SCAN+rVV10": 240.0, "LDA": 192.0}, {"member": "n = 1 in 8 formula units, Ti₇YO₁₅F", "r²SCAN+rVV10": 62.2, "LDA": 63.2}, {"member": "n = 2 in 8 formula units, Ti₆Y₂O₁₄F₂", "note": "As the cell repeats, its added Y atoms form endless sheets of sites under 4.7 Å apart, with the arrangement that is lowest in r²SCAN+rVV10 and the LDA. The rutile cell ends in another form in PBEsol than in r²SCAN+rVV10 and the LDA, so their values are for different structures, in which some distances differ by about 1.8 Å or more, even at one volume. Its own record lists a doubt.", "r²SCAN+rVV10": 51.2, "LDA": 45.7}], "agreement": {"margin": 8.2, "all methods": {"on_each_member's_sign": {"agree": 4, "disagree": 0}, "on_each_pair's_order": {"agree": 6, "disagree": 0}}, "LDA against r²SCAN+rVV10": {"on_each_member's_sign": {"agree": 4, "disagree": 0}, "on_each_pair's_order": {"agree": 6, "disagree": 0}, "mean_difference": -21.1, "mean_absolute_difference_as_percent_of_the_mean_size": 13.2, "mean_absolute_difference_in_changes_between_members_as_percent_of_their_mean_size": 18.5}}}, {"quantity": "the gap, in eV", "methods_and_checks": [{"for": ["n = 0"], "about": "DFT in VASP at 0 K, in small ordered cells, from structures that the learned potential PET-MAD proposed. Each functional has its own relaxations, but for the hybrids and any G₀W₀, which are on the r²SCAN+rVV10 structures. Of the checks against measurements that bear on such cells, HSE06 passed 1 and missed none, as the members' records say."}, {"for": ["n = 1 in 16 formula units, Ti₁₅YO₃₁F", "n = 1 in 8 formula units, Ti₇YO₁₅F", "n = 2 in 8 formula units, Ti₆Y₂O₁₄F₂"], "about": "DFT in VASP at 0 K, in small ordered cells, from structures that the learned potential PET-MAD proposed. Each functional has its own relaxations, but for the hybrids and any G₀W₀, which are on the r²SCAN+rVV10 structures. Of the checks against measurements that bear on such cells, HSE06 passed 1 and missed none, as the members' records say. A doped cell is one arrangement in one shape of cell, either of which can decide the sign of a change."}], "members": [{"member": "n = 0", "note": "Its own record lists a doubt.", "r²SCAN+rVV10": 2.21, "LDA": 1.84, "HSE06": 3.4, "dielectric-dependent hybrid": 3.0, "G₀W₀": 3.56}, {"member": "n = 1 in 16 formula units, Ti₁₅YO₃₁F", "note": "Its own record lists a doubt.", "r²SCAN+rVV10": 2.3, "LDA": 1.92, "HSE06": 3.47, "dielectric-dependent hybrid": 3.16}, {"member": "n = 1 in 8 formula units, Ti₇YO₁₅F", "r²SCAN+rVV10": 2.54, "LDA": 2.12, "HSE06": 3.73, "dielectric-dependent hybrid": 3.59}, {"member": "n = 2 in 8 formula units, Ti₆Y₂O₁₄F₂", "note": "As the cell repeats, its added Y atoms form endless sheets of sites under 4.7 Å apart, with the arrangement that is lowest in r²SCAN+rVV10 and the LDA. The rutile cell ends in another form in PBEsol than in r²SCAN+rVV10 and the LDA, so their values are for different structures, in which some distances differ by about 1.8 Å or more, even at one volume. Its own record lists a doubt.", "r²SCAN+rVV10": 2.66, "LDA": 2.28, "HSE06": 3.93, "dielectric-dependent hybrid": 3.94}], "agreement": {"margin": 0.02, "all methods": {"on_each_member's_sign": {"agree": 4, "disagree": 0}, "on_each_pair's_order": {"agree": 6, "disagree": 0}}, "LDA against r²SCAN+rVV10": {"on_each_member's_sign": {"agree": 4, "disagree": 0}, "on_each_pair's_order": {"agree": 6, "disagree": 0}, "mean_difference": -0.388, "mean_absolute_difference_in_changes_between_members_as_percent_of_their_mean_size": 9.4}, "HSE06 against r²SCAN+rVV10": {"on_each_member's_sign": {"agree": 4, "disagree": 0}, "on_each_pair's_order": {"agree": 6, "disagree": 0}, "mean_difference": 1.21, "mean_absolute_difference_as_percent_of_the_mean_size": 49.6, "mean_absolute_difference_in_changes_between_members_as_percent_of_their_mean_size": 18.9}, "dielectric-dependent hybrid against r²SCAN+rVV10": {"on_each_member's_sign": {"agree": 4, "disagree": 0}, "on_each_pair's_order": {"agree": 6, "disagree": 0}, "mean_difference": 0.995, "mean_absolute_difference_as_percent_of_the_mean_size": 41.0, "mean_absolute_difference_in_changes_between_members_as_percent_of_their_mean_size": 104.4}}}]}